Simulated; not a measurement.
{"material": "amorphous SiO₂/largely crystalline HfO₂ with an oxide layer of 75% Gd and 25% Dy", "family": "dipole layers between amorphous silica and largely crystalline hafnia", "design": {"dopant": "Dy", "codopant": "Gd", "share": 75}, "added_cations_1e14_per_cm2": {"Dy": 1.81, "Gd": 5.44}, "method": "Learned potentials made this structure. NEP89 quenched the two films, and PET-MAD relaxed them, and then, with every mass set to 25 u, melted the middle of the stack at 5000 K, held it at 3200 K for 4.5 ps, cooled it to 1400 K in 9 ps and then to 100 K, and relaxed it. r²SCAN in VASP at 420 eV (PAW, Γ point, dipole correction) then relaxed it for up to 12 steps, towards 0.12 eV/Å. Atoms tagged 0 stayed where the potentials put them, and those tagged 2 moved as one body. A threshold shift is the vacuum step of a blank, which is the same stack with a layer of HfO₂, less this stack's. The learned potential is poor for open 4f shells, so it melted Y in place of Dy, and only the DFT relaxation tells the two apart. There Dy is trivalent, with its 4f electrons held in the core, so their levels are left out of the gap. The learned potential is poor for open 4f shells, so it melted Y in place of Gd, and only the DFT relaxation tells the two apart. There Gd is trivalent, with its 4f electrons held in the core, so their levels are left out of the gap. Our DFT code has no PAW file of Eu, Gd or Yb with 4f in the core, so VASP calculated these cells. The undoped ones are our DFT code's.", "check_against_measurements": "This method missed its check: for six elements, differences between mean shifts were 0.32 V off, where 0.25 was allowed and predicting no change gives 0.44. That supports a large change's direction, and not its size. The other quantities are unchecked. Measured with Dy alone, in other stacks: about −0.25 V from a 1 nm cap, of which an unknown share reached the interface (Van Elshocht et al., Journal of Vacuum Science and Technology B 27, 209, 2009). Measured with Gd alone, in other stacks: about −0.35 V from a cap of unknown dose, though +0.11 V without the gate's silicon overlayer (Caraveo-Frescas et al., Applied Physics Letters, 2012).", "limits": "There is no silicon channel, gate metal or fixed charge, and the layer was put at the interface by hand. The potentials have no explicit long-range electrostatics. PET-MAD's energies favour large dipoles more than r²SCAN's do, so it probably exaggerates differences between layers. The slab's free faces can set its gap. The melt's height is fixed by an assumed volume for each oxide, which the added thickness mostly repeats.", "note": "This is one small glass. Its step scatters from glass to glass by 0.6 to 1.2 V, depending on the layer, so only the mean of many is a prediction. A state's shares are of its weight inside VASP's PAW spheres, and another division would give other shares.", "caution": "Some of these results are doubtful; see the notes after them.", "zero_of_the_shifts": "The blank only adds HfO₂ to HfO₂, which should shift nothing, yet its vacuum step lies 0.26 ± 0.05 V from that of the stack with no layer, for an unknown cause. So the zero of these shifts is unsure by about that much, and those from the blank were mostly more negative than the measured ones.", "threshold_shift_of_all_cells_V": {"mean": -0.475, "standard_error": 0.069, "cells": 128, "mean_from_the_stack_with_no_layer": -0.21}, "r2SCAN": {"vacuum_step_hafnia_less_silica_eV": -0.787, "slab_gap_eV": 4.016, "highest_filled_state_shares": {"O": 0.94, "Si": 0.0, "Hf": 0.02, "Dy": 0.01, "Gd": 0.03}, "lowest_empty_state_shares": {"O": 0.14, "Si": 0.0, "Hf": 0.84, "Dy": 0.0, "Gd": 0.01}, "threshold_shift_V": -0.783, "largest_force_left_eV_per_angstrom": 0.313, "dopants": {"Dy": {"effective_coordination_number": 4.91, "oxygen_bond_angstrom": 2.269, "share_of_its_oxygens_on_Si": 0.36, "share_of_its_oxygens_on_Hf": 0.64}, "Gd": {"effective_coordination_number": 4.81, "oxygen_bond_angstrom": 2.28, "share_of_its_oxygens_on_Si": 0.59, "share_of_its_oxygens_on_Hf": 0.36}}, "Si_O_Si_bridges": 42, "oxygens_on_one_Si": 12, "O_O_bonds": 0}, "structure_from_the_learned_potentials": {"cell_angstrom": [10.5, 10.5, 29.0], "elements": "O Si Si O O Si Si O O Si O O O O O O Si Si O O O O O Si O O O O O Si O O Si Si Si O O O O O Si O Si O O Si O Si O O O O O O Si Si Si O Si O Si O O O O O Si Si Si O O O O O O O Hf O O Hf Hf O Hf O Hf O O Hf O O O Hf O O Hf O Hf O O Hf O O O O Hf O O O Hf Hf O O O Hf O Hf O Hf O O O Hf O Hf O Hf O O O Hf O O Hf O O Hf O Hf O O O Hf O O O O Dy Gd O O O O O Dy Gd Gd O O Gd O Gd O Gd O", "tags": "01110110100100100000110011110000010110001101001101000110001101001101100012212112121121211212222111121122221221122221211121122112121112212211212211111111111111111111", "positions_angstrom": [[3.617, 1.126, 7.242], [8.071, 1.206, 13.561], [1.059, 2.395, 10.415], [1.039, 2.262, 12.02], [2.63, 7.328, 5.416], [7.419, 6.225, 14.423], [4.446, 0.211, 12.813], [6.095, 4.151, 5.653], [8.699, 5.241, 14.645], [1.507, 3.139, 6.038], [9.418, 0.23, 5.869], [2.045, 8.15, 9.993], [2.141, 4.634, 5.799], [0.182, 6.115, 5.861], [6.114, 2.81, 10.035], [10.441, 2.784, 5.706], [6.279, 2.517, 5.843], [1.749, 6.162, 6.192], [7.219, 9.412, 6.721], [8.988, 1.961, 7.792], [3.254, 10.1, 11.779], [10.407, 1.352, 9.877], [2.459, 2.173, 5.142], [8.832, 9.543, 6.822], [6.282, 6.263, 10.352], [4.459, 7.967, 11.048], [8.814, 5.503, 11.345], [4.843, 9.616, 13.957], [9.32, 8.074, 6.426], [2.61, 7.685, 8.511], [4.846, 8.746, 6.182], [6.202, 2.205, 7.442], [6.778, 5.261, 6.643], [8.498, 8.595, 12.948], [9.443, 6.507, 6.797], [6.798, 1.354, 14.466], [7.771, 0.82, 9.949], [1.699, 2.822, 7.633], [9.465, 6.393, 8.429], [7.808, 2.2, 5.391], [0.933, 8.442, 13.56], [6.784, 5.82, 12.94], [3.26, 8.761, 5.959], [10.085, 8.249, 12.658], [5.09, 1.649, 5.126], [9.194, 1.832, 6.168], [2.513, 1.896, 9.758], [2.987, 8.573, 11.365], [9.324, 9.931, 8.321], [7.774, 2.186, 12.166], [3.969, 6.852, 8.825], [2.619, 8.9, 7.437], [6.53, 4.688, 8.143], [8.321, 10.175, 13.041], [6.769, 1.623, 10.968], [3.077, 2.262, 8.269], [6.088, 8.315, 7.088], [6.265, 6.781, 6.598], [7.41, 6.337, 11.534], [9.467, 1.889, 14.044], [3.602, 1.123, 5.611], [3.75, 1.416, 13.672], [8.343, 5.433, 6.298], [1.749, 6.509, 7.799], [7.754, 7.938, 11.654], [2.134, 7.882, 12.571], [5.746, 3.326, 8.52], [9.117, 0.901, 9.03], [5.234, 7.341, 9.758], [5.972, 8.356, 8.721], [3.092, 10.142, 5.109], [4.138, 3.494, 8.369], [4.179, 0.843, 18.133], [0.325, 7.94, 21.868], [0.374, 9.691, 23.823], [9.192, 10.109, 16.612], [1.74, 9.69, 22.348], [4.258, 9.69, 20.013], [6.159, 6.21, 15.462], [6.989, 2.683, 22.366], [0.024, 7.965, 19.69], [5.578, 0.938, 21.878], [7.596, 2.936, 18.275], [1.473, 2.781, 20.049], [9.58, 4.434, 23.458], [1.062, 9.947, 14.157], [8.433, 9.687, 23.888], [0.032, 4.393, 19.566], [3.736, 4.431, 18.372], [8.1, 4.433, 22.08], [6.744, 2.861, 20.136], [6.989, 6.184, 22.366], [3.176, 9.688, 23.882], [8.434, 6.187, 23.888], [1.74, 2.689, 22.345], [6.74, 9.597, 20.221], [5.4, 7.95, 19.79], [4.266, 2.567, 19.914], [6.287, 2.774, 16.734], [6.992, 9.685, 22.362], [9.499, 9.812, 19.47], [1.497, 9.648, 20.202], [5.619, 2.683, 23.838], [5.573, 4.433, 21.88], [1.739, 6.19, 22.348], [2.855, 7.94, 22.064], [9.454, 6.149, 20.041], [8.103, 7.935, 22.074], [9.579, 7.936, 23.458], [5.181, 4.457, 19.879], [6.726, 6.197, 20.308], [5.574, 7.929, 21.879], [8.433, 2.683, 23.891], [9.581, 0.936, 23.457], [5.62, 6.182, 23.839], [2.894, 9.67, 18.496], [0.323, 4.438, 21.866], [5.537, 0.836, 19.762], [3.415, 2.739, 16.372], [9.221, 7.722, 18.032], [0.376, 2.689, 23.824], [2.925, 2.472, 18.336], [7.151, 0.925, 18.466], [4.322, 4.437, 23.46], [5.618, 9.686, 23.829], [2.744, 6.267, 18.506], [1.46, 6.212, 20.143], [2.857, 0.937, 22.062], [8.946, 4.521, 18.076], [4.322, 7.936, 23.46], [4.171, 6.242, 20.035], [6.682, 7.755, 18.226], [0.179, 0.906, 19.744], [2.853, 4.442, 22.064], [0.375, 6.187, 23.824], [7.827, 9.556, 17.864], [0.328, 0.943, 21.866], [4.323, 0.936, 23.458], [1.487, 0.831, 18.159], [9.485, 2.475, 19.335], [8.106, 0.936, 22.071], [7.963, 6.22, 18.667], [3.176, 2.688, 23.875], [3.176, 6.19, 23.879], [0.892, 3.921, 14.309], [6.114, 9.695, 16.625], [0.592, 9.249, 16.337], [9.532, 3.85, 13.129], [4.023, 7.918, 18.173], [1.149, 4.82, 17.935], [5.623, 0.733, 11.726], [1.404, 8.028, 18.152], [0.682, 3.968, 10.152], [4.702, 8.274, 15.864], [5.15, 1.054, 15.784], [0.045, 5.956, 10.082], [2.926, 9.584, 16.436], [6.376, 4.771, 18.248], [4.922, 4.497, 16.447], [7.969, 7.789, 14.267], [1.561, 1.733, 13.958], [3.114, 6.065, 16.355], [1.044, 5.44, 15.771], [0.804, 7.498, 14.893]]}, "structure_after_r2SCAN": {"cell_angstrom": [10.5, 10.5, 29.0], "elements": "O Si Si O O Si Si O O Si O O O O O O Si Si O O O O O Si O O O O O Si O O Si Si Si O O O O O Si O Si O O Si O Si O O O O O O Si Si Si O Si O Si O O O O O Si Si Si O O O O O O O Hf O O Hf Hf O Hf O Hf O O Hf O O O Hf O O Hf O Hf O O Hf O O O O Hf O O O Hf Hf O O O Hf O Hf O Hf O O O Hf O Hf O Hf O O O Hf O O Hf O O Hf O Hf O O O Hf O O O O Dy Gd O O O O O Dy Gd Gd O O Gd O Gd O Gd O", "tags": "01110110100100100000110011110000010110001101001101000110001101001101100012212112121121211212222111121122221221122221211121122112121112212211212211111111111111111111", "positions_angstrom": [[3.617, 1.126, 7.242], [8.205, 1.122, 13.399], [1.085, 2.369, 10.467], [1.071, 2.169, 12.054], [2.63, 7.328, 5.416], [7.589, 6.288, 14.181], [4.444, 0.212, 12.531], [6.095, 4.151, 5.653], [8.889, 5.317, 14.392], [1.507, 3.139, 6.038], [9.418, 0.23, 5.869], [2.036, 8.127, 9.976], [2.141, 4.634, 5.799], [0.182, 6.115, 5.861], [6.148, 2.858, 10.022], [10.441, 2.784, 5.706], [6.279, 2.517, 5.843], [1.749, 6.162, 6.192], [7.219, 9.412, 6.721], [8.988, 1.961, 7.792], [3.245, 10.141, 11.502], [10.421, 1.369, 9.87], [2.459, 2.173, 5.142], [8.832, 9.543, 6.822], [6.255, 6.188, 10.25], [4.494, 7.939, 11.027], [8.822, 5.43, 11.16], [4.825, 9.55, 13.588], [9.32, 8.074, 6.426], [2.61, 7.685, 8.511], [4.846, 8.746, 6.182], [6.202, 2.205, 7.442], [6.778, 5.261, 6.643], [8.638, 8.588, 12.593], [9.443, 6.507, 6.797], [6.879, 1.094, 14.223], [7.771, 0.815, 9.86], [1.699, 2.822, 7.633], [9.465, 6.393, 8.429], [7.808, 2.2, 5.391], [0.937, 8.457, 13.337], [6.852, 5.834, 12.769], [3.26, 8.761, 5.959], [10.218, 8.174, 12.255], [5.09, 1.649, 5.126], [9.194, 1.832, 6.168], [2.524, 1.924, 9.763], [3.029, 8.575, 11.29], [9.324, 9.931, 8.321], [7.84, 2.167, 12.051], [3.969, 6.852, 8.825], [2.619, 8.9, 7.437], [6.53, 4.688, 8.143], [8.54, 10.174, 12.681], [6.808, 1.631, 10.878], [3.077, 2.262, 8.269], [6.088, 8.315, 7.088], [6.265, 6.781, 6.598], [7.455, 6.293, 11.339], [9.516, 1.892, 13.95], [3.602, 1.123, 5.611], [3.821, 1.423, 13.417], [8.343, 5.433, 6.298], [1.749, 6.509, 7.799], [7.83, 7.895, 11.358], [2.26, 7.896, 12.539], [5.746, 3.326, 8.52], [9.144, 0.901, 9.017], [5.244, 7.321, 9.732], [5.972, 8.356, 8.721], [3.092, 10.142, 5.109], [4.138, 3.494, 8.369], [4.146, 1.031, 17.671], [0.419, 8.054, 21.278], [0.467, 9.806, 23.233], [9.05, 10.226, 16.076], [1.833, 9.804, 21.758], [4.358, 9.806, 19.448], [6.337, 6.318, 15.217], [7.082, 2.797, 21.776], [0.129, 8.006, 19.149], [5.671, 1.052, 21.288], [7.671, 3.05, 17.651], [1.518, 2.821, 19.549], [9.674, 4.548, 22.868], [0.98, 9.962, 13.912], [8.526, 9.801, 23.298], [0.09, 4.426, 19.068], [3.913, 4.532, 17.786], [8.193, 4.547, 21.49], [6.84, 2.973, 19.54], [7.082, 6.298, 21.776], [3.269, 9.802, 23.292], [8.528, 6.301, 23.298], [1.833, 2.803, 21.755], [6.832, 9.737, 19.62], [5.491, 8.057, 19.23], [4.32, 2.738, 19.403], [6.269, 2.906, 16.175], [7.085, 9.799, 21.772], [9.597, 9.853, 18.847], [1.569, 9.792, 19.642], [5.712, 2.797, 23.249], [5.666, 4.547, 21.29], [1.832, 6.304, 21.758], [2.948, 8.054, 21.474], [9.536, 6.218, 19.463], [8.196, 8.049, 21.485], [9.672, 8.05, 22.868], [5.332, 4.571, 19.297], [6.837, 6.284, 19.73], [5.668, 8.043, 21.289], [8.527, 2.797, 23.302], [9.674, 1.051, 22.867], [5.713, 6.296, 23.249], [2.96, 9.804, 17.961], [0.416, 4.552, 21.276], [5.552, 0.994, 19.206], [3.258, 2.781, 15.852], [9.435, 7.723, 17.375], [0.469, 2.803, 23.234], [2.902, 2.686, 17.861], [7.128, 1.08, 17.868], [4.415, 4.551, 22.87], [5.711, 9.8, 23.239], [2.859, 6.359, 17.959], [1.541, 6.326, 19.583], [2.95, 1.052, 21.472], [9.138, 4.617, 17.422], [4.415, 8.05, 22.87], [4.291, 6.332, 19.456], [6.843, 7.841, 17.746], [0.221, 0.976, 19.181], [2.946, 4.556, 21.474], [0.468, 6.301, 23.234], [7.761, 9.69, 17.392], [0.421, 1.057, 21.276], [4.416, 1.05, 22.869], [1.475, 0.948, 17.584], [9.537, 2.569, 18.775], [8.199, 1.05, 21.482], [8.084, 6.298, 18.069], [3.27, 2.802, 23.285], [3.27, 6.304, 23.289], [0.918, 3.962, 14.12], [6.009, 9.7, 16.298], [0.402, 9.273, 16.041], [9.728, 3.716, 12.756], [4.094, 8.03, 17.67], [1.366, 4.658, 17.555], [5.64, 0.715, 11.509], [1.523, 8.115, 17.676], [0.648, 3.96, 10.332], [4.627, 8.289, 15.41], [5.123, 1.062, 15.442], [0.119, 6.043, 10.092], [3.0, 9.739, 15.945], [6.559, 4.849, 17.688], [4.905, 4.597, 15.819], [8.145, 7.832, 13.948], [1.701, 1.78, 14.091], [3.074, 6.202, 15.899], [0.613, 5.47, 15.54], [0.658, 7.534, 14.637]]}, "notes_on_the_results": {"known_limit": "Where our DFT code holds a lanthanide's 4f shell in the core, it uses pslibrary's PAW files with an added f projector. That projector was set by agreement with VASP, so a repeat in VASP isn't wholly independent. "}, "run_times": ["melt and quench of 2 cells with the learned potential PET-MAD, 64 runs (164 atoms): 1,963 to 4,196 s each on 4 vCPUs (AMD EPYC, Intel Xeon).", "r²SCAN relaxation in VASP, 128 runs (164 atoms): 984 to 3,728 s each on 16 vCPUs (AMD EPYC, Intel Xeon).", "HSE06 single point in VASP, 4 runs (164 atoms): 1,331 to 1,927 s each on 16 vCPUs (AMD EPYC, Intel Xeon)."]}